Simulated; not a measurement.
{"formula": "TaNbGaC", "space_group": "P6_3mc", "property": "surface energy and work function", "of": {"face": "(1 0 -1 1)", "terminations": ["Nb, with C at 1.13 Å beneath it as cut", "Ga, with Nb at 0.46 Å and C at 1.10 Å beneath it as cut"]}, "method": {"name": "r²SCAN on a slab", "program": "dft", "known_error": "In our r²SCAN tests, work functions were 0.2 eV too low on average and up to 0.7 (37 faces of 16 crystals), and five elements' mean surface energies within 21% of measurement; compounds' are untested."}, "notes": ["The surface stress is rough: in our test on one face of a metal, it went from 0.8 to 1.9 N/m with the mesh and the thickness.", "The cut isn't flat, but goes round some atoms.", "The cut breaks 9.3 Ga–Ga (3.12 Å), 9.3 Nb–Nb (3.12 Å), 9.3 Ta–Nb (3.04 Å), 9.3 Ta–Ta (3.12 Å), 6.9 Nb–Ga (2.82 Å), 4.6 Nb–C (2.19 Å), 4.6 Ta–C (2.17 Å) and 4.6 Ta–Ga (2.82 Å) bonds per nm², for the two new faces together.", "The slab's two sides differ, so its energy and stress are their means, and any pair of numbers is in the order of the terminations.", "The slab is bare and stoichiometric. A learned potential (PET-OMat) chose its cut and starting positions, from which r²SCAN relaxed it, with its middle held. A reconstruction may have been missed, and no other thickness was tried.", "The values leave out spin–orbit coupling."], "structure": {"cell": {"a": 3.121, "c": 13.567}, "sites": [["Ta", "2b", "1/3", "2/3", 0], ["Nb", "2b", "1/3", "2/3", 0.3191], ["Ga", "2b", "1/3", "2/3", 0.6594], ["C", "2a", 0, 0, 0.4109]], "relaxed_in": "r²SCAN", "starting_structure": "a calculated one from the Open Quantum Materials Database", "slab": {"atoms": 32, "thickness_A": 10.6, "surface_cell": {"a": 3.12, "b": 13.92, "gamma": 83.6}}}, "values": {"mean_surface_energy_J_per_m2": 2.29, "work_function_eV": [3.54, 4.16], "mean_tensile_surface_stress_averaged_over_directions_N_per_m": 2.0, "outer_atoms_move_out_from_slab_middle_A": [{"Nb": -0.25}, {"Ga": -0.09}]}, "ground_state": {"method": "r²SCAN", "program": "dft", "energy_above_hull_meV_per_atom": 9, "magnetic_order": "none"}, "notes_on_the_results": {"notes": ["Another cut of this face gives 2.34 J/m², as the mean of its two sides."]}, "run_times": {"this_property": ["The learned potential PET-OMat, first guess at the structure, which DFT may not use (8 atoms): 9 s on 4 vCPUs (Intel Xeon).", "The learned potential PET-OMat, screening and relaxations of candidate slabs, 3 runs (at most 112 atoms): from 28 s (1 face) to 4.6 min (13 faces) on 16 vCPUs (AMD EPYC), summing to 6.0 min.", "r²SCAN relaxation in a fixed cell, 3 runs (32 atoms, 36 k-points, cell with vacuum): from 48 s to 2.0 min (both of those: 6 steps) on 16 vCPUs, summing to 4.4 min.", "r²SCAN relaxation in a fixed cell (8 atoms, 144 k-points, cell with vacuum, 5 steps): 12 s on 4 vCPUs (AMD EPYC).", "r²SCAN single point, 3 runs (32 atoms, 72 k-points, cell with vacuum): 42 to 88 s each on 16 vCPUs, summing to 2.9 min.", "r²SCAN single point, 4 runs (8 atoms): from 12 s (324 k-points, cell with vacuum) to 2.0 min (1,800 k-points) on 4 vCPUs (AMD EPYC), summing to 3.8 min.", "Together these used 3.8 vCPU-hours.", "These runs were for 4 cuts of its faces together."]}}